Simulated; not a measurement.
{"formula": "ScFe2Si2", "space_group": "Pbcm", "property": "Bader charges", "method": {"name": "r²SCAN, with Bader's analysis of the density", "program": "our DFT code", "known_error": "In our tests on over 100 crystals, our DFT code's and VASP's mean charges of an element differed by 0.01 e in the median, and by about 0.3 e at most, in perchlorates, where our DFT code's match a calculation with all the electrons."}, "notes": ["Sites are numbered by element in the order of the structure's list, and are given only where an element's atoms differ by 0.05 e or more.", "A Bader charge is not an oxidation state: in a salt it's usually smaller, and in an alloy it also counts how the atoms share the space.", "Our own script averages the atoms' charges, and gives any maximum of the density on a bond between two like atoms of a non-metal or metalloid to those atoms.", "The remaining notes are on the crystal's structure and ground state.", "r²SCAN can choose the wrong magnetic order, or give one to a crystal that really has none."], "caution": "The crystal's structure or ground state is in some doubt; see the notes after the results.", "structure": {"cell": {"a": 7.457, "b": 7.073, "c": 4.99}, "sites": [["Sc", "4d", 0.2458, 0.0954, 0.25], ["Fe", "4c", 0.6154, 0.25, 0], ["Fe", "4d", 0.114, 0.4883, 0.25], ["Si", "4c", 0.9501, 0.25, 0], ["Si", "4d", 0.4148, 0.4498, 0.25]], "relaxed_in": "r²SCAN", "starting_structure": "a measured one from the Crystallography Open Database"}, "values": {"mean_charges_e": {"Sc": 1.56, "Fe": -0.36, "Si": -0.42}, "charges_of_unlike_sites_e": {"Fe1": -0.11, "Fe2": -0.61, "Si1": -0.25, "Si2": -0.58}, "mean_basin_volumes_Å3": {"Sc": 9.9, "Fe": 13.0, "Si": 15.0}}, "ground_state": {"method": "r²SCAN", "program": "our DFT code", "energy_above_hull_meV_per_atom": 0, "magnetic_order": "antiferromagnetic"}, "notes_on_the_results": {"notes": ["The remaining notes are on the crystal's structure and ground state.", "Calculated moments can open a gap as narrow as this crystal's in one that is really a metal, as r²SCAN's do in TaSe₂, though a real gap may also be wider."]}, "run_times": {"this_property": ["Our DFT code, r²SCAN single point with Bader charges (20 atoms, 144 k-points, spin-polarised): 67 s on 16 vCPUs (AMD EPYC)."]}}